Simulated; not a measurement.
{"formula": "TiSe2", "space_group": "P-3m1", "property": "relaxed structure and ground state", "method": {"name": "r²SCAN", "program": "VASP 6.6.1", "in_general": "The crystal is relaxed with density functional theory in VASP, a plane-wave PAW code, using r²SCAN, a meta-GGA functional, with spin. DFT starts from a learned potential's guess (PET-MAD or PET-OMat) where that lies near the starting structure, and from the starting structure too where the guess goes far. A few collinear magnetic orders are tried wherever a moment survives, and the relaxation keeps the starting symmetry unless such an order lowers it. All this is at 0 K, for perfectly ordered crystals, without zero-point energy, spin–orbit coupling, a Hubbard U or long-range dispersion forces. VASP gives the energies, forces and stresses, and our own optimiser moves the atoms and the cell, with the stress corrected for the finite cutoff."}, "values": {"volume_Å3_per_atom": 23.11, "density_g_per_cm3": 4.93, "formation_energy_eV_per_atom": -1.299, "cohesive_energy_eV_per_atom": 4.54, "band_gap_eV": 0.0, "magnetic_order": "none"}, "structure": {"cell": {"a": 3.562, "c": 6.311}, "sites": [["Ti", "1a", 0, 0, 0], ["Se", "2d", "1/3", "2/3", 0.2402]], "relaxed_in": "r²SCAN", "starting_structure": "a measured one from the Crystallography Open Database", "before_relaxation": {"space_group": "P-3m1", "cell": {"a": 3.548, "c": 5.998}, "sites": [["Ti", "1a", 0, 0, 0], ["Se", "2d", "1/3", "2/3", 0.25]]}}, "measured": ["Measured at an unlisted temperature: a = 3.548 Å and c = 5.998 Å (Angewandte Chemie (German Edition) 60, 68, 1948; COD 1537860). The relaxed volume is 6.0% larger. In the measured cell, the relaxed fractional coordinates put every atom within 0.06 Å of its measured place."], "notes_on_the_results": {"notes": ["Relaxed TiSe₂: space group P-3m1, 3 atoms in the primitive cell, 23.11 Å³ per atom, 4.93 g/cm³", "Neighbours: Ti has 6 Se at 2.55 Å [TiSe₆ octahedron]. Se has 3 Ti at 2.55 Å. The shortest Ti–Ti distance is 3.56 Å.", "The strongest bonds, judged by their lengths, form layers, and the shortest contact between those is Se–Se at 3.87 Å.", "Formation energy: −1.299 eV per atom, from ω-Ti (space group P6/mmm, lower in r²SCAN than its usual form) and trigonal Se (space group P3_121).", "Magnetism: no moments. No lower state came from starting with parallel spins.", "Band gap (r²SCAN): none, as the valence and conduction bands overlap, by at least 0.27 eV. The density of states at the Fermi level, averaged over about 0.1 eV, is 0.15 per eV per atom."]}, "run_times": {"this_calculation": ["VASP, r²SCAN single point, 3 runs (3 atoms, light settings): from 18 s (75 k-points, spin-polarised) to 30 s (375 k-points, spin-polarised) on 4 vCPUs (AMD EPYC), summing to 72 s.", "The learned potential PET-OMat, finite-difference Hessian to precondition DFT's relaxation, 2 runs (3 atoms): 12 to 13 s each on 4 vCPUs (AMD EPYC).", "VASP, r²SCAN relaxation (3 atoms, 375 k-points, 4 steps): 2.5 min on 4 vCPUs (AMD EPYC).", "VASP, r²SCAN relaxation (3 atoms, 1,944 k-points, 4 steps): 2.6 min on 16 vCPUs (AMD EPYC).", "VASP, r²SCAN single point with band energies (3 atoms, 847 k-points, bands at 849 k-points): 6.4 min on 4 vCPUs (AMD EPYC).", "Together these used 84 vCPU-minutes."]}}